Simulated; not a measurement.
{"formula": "CuMg(SeO4)2", "space_group": "P2_1/c", "property": "Bader charges", "method": {"name": "r²SCAN+U (U = 3 eV on Cu), with Bader's analysis of the density", "program": "our DFT code", "known_error": "In our tests on over 100 crystals, our DFT code's and VASP's mean charges of an element differed by 0.01 e in the median, and by about 0.3 e at most, in perchlorates, where our DFT code's match a calculation with all the electrons."}, "notes": ["Sites are numbered by element in the order of the structure's list, and are given only where an element's atoms differ by 0.05 e or more.", "A Bader charge is not an oxidation state: in a salt it's usually smaller, and in an alloy it also counts how the atoms share the space.", "Our own script averages the atoms' charges, and gives any maximum of the density on a bond between two like atoms of a non-metal or metalloid to those atoms.", "The remaining notes are on the crystal's structure and ground state.", "In our tests on ten oxides and oxychlorides of divalent Cu, the gap in r²SCAN with a U missed measured ones by 0.4 eV on average, and was from 1.0 too narrow to 0.4 too wide.", "r²SCAN+U can choose the wrong magnetic order, or give one to a crystal that really has none."], "structure": {"cell": {"a": 5.01, "b": 8.857, "c": 8.077, "beta": 122.76}, "sites": [["Cu", "2a", 0, 0, 0], ["Mg", "2d", 0.5, 0, 0.5], ["Se", "4e", 0.1886, 0.1833, 0.7274], ["O", "4e", 0.1497, 0.6346, 0.9667], ["O", "4e", 0.1798, 0.1276, 0.2447], ["O", "4e", 0.2486, 0.1216, 0.937], ["O", "4e", 0.4874, 0.1281, 0.714]], "relaxed_in": "r²SCAN+U (U = 3 eV on Cu)", "starting_structure": "a guess, made by putting other elements into another crystal's structure, and relaxing or resizing it with learned potentials"}, "values": {"mean_charges_e": {"Cu": 1.34, "Mg": 1.79, "Se": 3.02, "O": -1.15}, "charges_of_unlike_sites_e": {"O1": -1.17, "O2": -1.16, "O3": -1.1, "O4": -1.16}, "mean_basin_volumes_Å3": {"Cu": 10.2, "Mg": 4.7, "Se": 8.0, "O": 14.9}}, "ground_state": {"method": "r²SCAN+U", "program": "our DFT code", "energy_above_hull_meV_per_atom": 0, "magnetic_order": "antiferromagnetic"}, "run_times": {"this_property": ["Our DFT code, r²SCAN+U single point with Bader charges (24 atoms, 144 k-points, spin-polarised): 62 s on 16 vCPUs (AMD EPYC)."]}}